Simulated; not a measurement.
{"formula": "W2SeS3", "space_group": "Pm", "property": "point defect", "of": {"defect": "interstitial S"}, "method": {"name": "r²SCAN+rVV10 supercell at one k-point, searched from several starting structures in PBEsol, corrected for its size, and set against HSE06's band edges", "program": "VASP 6.6.1, with our DFT code for the band edges and the permittivity, and pydefect 0.10.1 for the correction", "known_error": "This sort of defect wasn't checked systematically, but donors' levels deeper than 0.1 eV were 0.4 eV from measured ones on average, and anion vacancies' 0.6 eV; formation energies were 0.5 eV off for Schottky and Frenkel pairs, nearly all in halides, and a like calculation of neutral oxygen vacancies was 0.8 eV off."}, "notes": ["Charges from +2 to −2 were calculated, in a supercell of 48 atoms whose images lie 9.7 Å apart. There, at one mean-value k-point, away from Γ, VASP relaxed 18 defect structures with PBEsol, and then, with r²SCAN+rVV10, the best at each charge that the defect held. A relaxation stops, often at its first step in the second functional, once it is predicted to gain under 4 meV more in the first or 8 meV in the second, and that gain is counted. One that runs out of steps may have up to 50 meV left. The size correction (after Kumagai and Oba) uses a static permittivity of 5.7 to 13.7 by axis.", "The remaining notes are on the crystal's structure and ground state.", "The gap in r²SCAN+rVV10 is typically 20 to 30% too narrow, by our tests.", "With spin–orbit coupling a gap in r²SCAN+rVV10 is usually too narrow, so it needn't be nearer the real one than the gap without."], "caution": "Some of these results are doubtful; see the notes after them.", "structure": {"cell": {"a": 5.544, "b": 3.204, "c": 7.343, "beta": 120.31}, "sites": [["W", "1a", 0, 0, 0], ["W", "1b", 0.4943, 0.5, 0.9994], ["Se", "1a", 0.8442, 0, 0.2696], ["S", "1a", 0.5032, 0, 0.758], ["S", "1b", -0.0016, 0.5, 0.7539], ["S", "1b", 0.3274, 0.5, 0.2443]], "relaxed_in": "r²SCAN+rVV10", "starting_structure": "a calculated one from the Open Quantum Materials Database"}, "values": {"host_band_gap_eV": 1.54, "stable_charges": [0], "transition_levels": [], "formation_energy_with_fermi_level_at_valence_band_top_eV": {"+1": 3.74, "0": 3.42}, "formation_energy_with_fermi_level_in_mid_gap_eV": 3.42, "growth_for_these_energies": {"favours_the_defect": "most", "chemical_potentials_from_elements_at_0_K_eV": {"S": -0.45}, "in_equilibrium_with": ["elemental Se", "solid WS₂ from the Materials Project"]}, "opposite_growth": {"chemical_potentials_from_elements_at_0_K_eV": {"S": -1.38}, "in_equilibrium_with": ["elemental W", "solid WSe₂ from the Materials Project"], "adds_to_formation_energy_eV": 0.92}}, "ground_state": {"method": "r²SCAN+rVV10", "program": "our DFT code", "energy_above_hull_meV_per_atom": 3, "magnetic_order": "none"}, "notes_on_the_results": {"notes": ["Aligned by the mean electrostatic potential, HSE06's valence-band top lies 0.22 eV below r²SCAN+rVV10's, and its conduction-band bottom 0.18 eV above r²SCAN+rVV10's, whose gap is 1.13 eV with the supercell's settings. These values leave out spin–orbit coupling, which narrows the ground state's gap by 0.13 eV. Unless it is said below, a deep level stays put while those edges move, so its depth changes by that edge's shift.", "The defect is neutral at every Fermi level, with no level in the gap. No positive state was found to be stable in the gap (though the crossing (+1/0) lies only 0.31 eV inside the valence band). No negative state was found to be stable in the gap (though the crossing (0/−2) lies only 0.45 eV inside the conduction band).", "At a charge of 0, it has 1 Se at 2.21 Å and 3 W at 2.32 to 2.36 Å, and one Se atom has moved 1.7 Å away from it.", "These energies put the crystal 3 meV per atom above its competing phases of other formulas, which is within the functional's error, so it is taken as level with them, which narrows the chemical potentials' range or fixes them. From its element at 0 K, whatever else that would form, it costs 0.45 eV less.", "These numbers aren't settled, and are only for information. With the Fermi level at the valence-band top, the formation energy came out at 7.41 eV at a charge of −2.", "With the Fermi level at the valence-band top, the formation energy is 4.72 eV at a charge of +2. By these runs that charge is never stable, and in a larger cell the defect may not keep it.", "At a charge of +1, where it isn't stable, the last carriers may be the band's own, which only so small a cell holds near the defect. Only its likeliest places were calculated, so a lower one may have been missed. Only the nearest neighbours are listed, so longer bonds may be left out.", "The remaining notes are on the crystal's structure and ground state.", "The crystal's relaxation moved far from the starting structure."]}, "run_times": {"this_property": ["Our DFT code, r²SCAN single point, 2 runs (6 atoms): 7 s (72 k-points) and 13 s (320 k-points) on 4 vCPUs (AMD EPYC).", "Our DFT code, r²SCAN single point with band energies, 3 runs (6 atoms): from 6 s (180 k-points, bands at 4 k-points) to 18 s (72 k-points, bands at 165 k-points) on 4 vCPUs (AMD EPYC), summing to 33 s.", "Our DFT code, HSE06 single point with band energies (6 atoms, 144 k-points, bands at 3 k-points): 67 s on 16 vCPUs (AMD EPYC).", "Our DFT code, r²SCAN DFPT Γ-point phonons, permittivity and Born charges with their ground state (6 atoms, 140 k-points, further k-points of its own for the field's response): 30 s on 16 vCPUs (AMD EPYC).", "pydefect, finite-size charge corrections, 15 runs: 1 to 3 s each on 4 vCPUs (AMD EPYC), summing to 35 s.", "Its runs, timed or not, include those on the perfect crystal, and any on an element, but not those behind its hull of competing phases."]}}